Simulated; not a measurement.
{"formula": "Rb2NaScCl6", "space_group": "Fm-3m", "property": "relaxed structure and formation energy", "method": {"name": "r²SCAN+rVV10", "program": "dft"}, "notes": ["A learned potential took the relaxation's first steps, and DFT finished it. No distortion of lower symmetry was looked for, except any that an order of spins or orbitals brings, so the crystal may be unstable against one.", "The hull is built from a list of measured and predicted phases of these elements, in the same method. Most of those were relaxed by a learned potential and then loosely by DFT, which in a few left the potential's cell as it was.", "In our tests the cohesive energies of 22 transition metals missed by 0.4 eV per atom on average, and a compound carries its elements' errors in proportion.", "The formation energy is relative to bcc Rb, bcc Na, hcp Sc (ferromagnetic in r²SCAN+rVV10, unlike the real metal; the moments lower that metal by about 40 meV per Sc atom) and Cl₂ molecules.", "Our list of phases has no other structure of this formula, so none was compared.", "The relaxed crystal is itself among the listed phases, one from the Materials Project.", "The gap of a halide in r²SCAN+rVV10 is typically 25 to 35% too narrow, by our tests."], "values": {"formation_energy_eV_per_atom": -2.423, "energy_above_hull_meV_per_atom": 0, "cohesive_energy_eV_per_atom": 3.91, "band_gap_eV": 4.39, "gap_is_direct": true, "least_direct_gap_eV": 4.39, "density_g_per_cm3": 2.77, "volume_Å3_per_atom": 27.12, "magnetic_order": "none", "dimensions_of_bonding": 3, "is_polar": false, "nearest_neighbours_Å": {"Sc–Cl": 2.47, "Na–Cl": 2.67, "Rb–Cl": 3.63}, "neighbours": {"Rb": "12 Cl at 3.63 Å [RbCl₁₂ cuboctahedron]", "Na": "6 Cl at 2.67 Å [NaCl₆ octahedron]", "Sc": "6 Cl at 2.47 Å [ScCl₆ octahedron]", "Cl": "1 Sc at 2.47 Å, 1 Na at 2.67 Å and 4 Rb at 3.63 Å"}, "lowest_mixture_of_other_formulas": [{"formula": "Rb3Sc2Cl9", "space_group": "R-3c", "share_of_atoms": 0.467, "formation_energy_eV_per_atom": -2.495, "structure_is_by_analogy": true}, {"formula": "Rb3ScCl6", "space_group": "P2_1/c", "share_of_atoms": 0.333, "formation_energy_eV_per_atom": -2.457, "structure_is_by_analogy": true}, {"formula": "NaCl", "space_group": "Fm-3m", "share_of_atoms": 0.2, "formation_energy_eV_per_atom": -2.147, "structure_is_from": "the Materials Project"}], "energy_above_that_mixture_meV_per_atom": -11}, "structure": {"cell": {"a": 10.275}, "sites": [["Rb", "8c", 0.25, 0.25, 0.25], ["Na", "4a", 0, 0, 0], ["Sc", "4b", 0.5, 0.5, 0.5], ["Cl", "24e", 0.2595, 0, 0]], "relaxed_in": "r²SCAN+rVV10", "before_relaxation": {"source": "a calculated one from the Materials Project", "space_group": "Fm-3m", "cell": {"a": 10.381}, "sites": [["Rb", "8c", 0.25, 0.25, 0.25], ["Na", "4a", 0, 0, 0], ["Sc", "4b", 0.5, 0.5, 0.5], ["Cl", "24e", 0.2606, 0, 0]]}}, "notes_on_the_results": {"notes": ["Through its 6 Cl, Na shares corners with 6 Sc. Through its 6 Cl, Sc shares corners with 6 Na. That count leaves out Rb.", "No moments survive from a start with parallel spins.", "The band gap is direct, at Γ."], "on_the_method": {"known_error": "On compounds with a large volume per atom in our tests, it missed measured formation enthalpies by 0.06 eV per atom and volumes by 1.7% on average. Its competing phases and elements may have used any of our builds. Put on one zero, their energies agreed within 0.13 meV per atom in nine of ten, but about one magnetic run in fifty ended in another state."}}, "run_times": {"relaxation_and_ground_state": ["r²SCAN+rVV10 single point, 2 runs (10 atoms): 8 s (5×5×5 k-mesh) and 18 s (4×4×4 k-mesh, spin-polarised) on 4 vCPUs (Intel Xeon).", "r²SCAN+rVV10 relaxation (10 atoms, 4×4×4 k-mesh, 5 steps): 13 s on 4 vCPUs (Intel Xeon).", "r²SCAN+rVV10 single point with band energies, 2 runs (10 atoms, 4×4×4 k-mesh): 11 s (bands at 2 k-points) and 16 s (bands at 20 k-points) on 4 vCPUs (Intel Xeon).", "Together these used 4.4 vCPU-minutes."]}}